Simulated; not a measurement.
{"formula": "Bi2Te2S", "space_group": "R-3m", "property": "point defect", "of": {"defect": "N on S's site"}, "method": {"name": "HSE06 supercell at one k-point, with the atoms held where r²SCAN+rVV10 left them after a search in PBEsol, and corrected for its size", "program": "VASP 6.6.1, with our DFT code for the band gap and the permittivities, and pydefect 0.10.1 for the correction", "known_error": "Only two deep acceptors' levels were checked, which were 0.06 and 0.13 eV deeper than measured."}, "notes": ["Charges from +1 to −1 were calculated, in a supercell of 50 atoms whose images lie 11.3 Å apart. There, at one mean-value k-point, away from Γ, VASP relaxed eight defect structures with PBEsol, and then, with r²SCAN+rVV10, the best at each charge that the defect held. A relaxation stops, often at its first step in the second functional, once it is predicted to gain under 4 meV more in the first or 8 meV in the second, and that gain is counted. One that runs out of steps may have up to 50 meV left. The size correction (after Kumagai and Oba) uses a static permittivity of 16 to 84 by axis.", "Only the nearest neighbours are listed, so longer bonds may be left out.", "A shallow level's depth isn't the hybrid's own, since the model takes its mass and permittivity from the study in r²SCAN.", "The remaining notes are on the crystal's structure and ground state.", "The ground state's two gaps alone don't show whether spin–orbit coupling has inverted the bands.", "Without spin–orbit coupling, the gap in r²SCAN+rVV10 of a compound of Pb, Bi or Po can be far wider than the real one, as it is in PbTe and Bi₂Te₃.", "With spin–orbit coupling a gap in r²SCAN+rVV10 is usually too narrow, unless the bands are inverted, so it needn't be nearer the real one than the gap without."], "caution": "Some of these results are doubtful; see the notes after them.", "structure": {"cell": {"a": 4.256, "c": 30.538}, "sites": [["Bi", "6c", 0, 0, 0.3901], ["Te", "6c", 0, 0, 0.2185], ["S", "3a", 0, 0, 0]], "relaxed_in": "r²SCAN+rVV10", "starting_structure": "a measured one from the Crystallography Open Database"}, "values": {"host_band_gap_eV": 0.78, "stable_charges": [0, -1], "transition_levels": [{"charges": "0/-1", "above_valence_band_eV": 0.0, "below_conduction_band_eV": 0.78, "kind": "shallow acceptor"}]}, "ground_state": {"method": "r²SCAN+rVV10", "program": "our DFT code", "energy_above_hull_meV_per_atom": 0, "magnetic_order": "none"}, "notes_on_the_results": {"notes": ["VASP then ran HSE06 on two of the defect's structures and on the perfect cell, with the atoms held. Those are the states that were stable in r²SCAN or might become so, and the hybrid hasn't tested any other charge. The valence-band top is the perfect cell's highest level, moved by r²SCAN's step from its k-point to the true top, and the gap of 0.8 eV is HSE06's by our DFT code. These values leave out spin–orbit coupling, which narrows the ground state's gap by 0.41 eV.", "As the Fermi level rises through the gap, the defect's charge goes from 0 to −1. (0/−1) is shallow: no deeper state of its hole was found, and a hydrogen-like model with a calculated band mass of 0.27 free-electron masses binds it by under 0.01 eV. No positive state was found to be stable in the gap.", "Counting from the valence-band top, the study from r²SCAN+rVV10's energies, in the same gap, has (0/−1) shallow, under 0.01 eV from the valence-band top by a hydrogen-like model.", "At a charge of −1, it has 4 Bi at 2.37 to 3.12 Å, where S had 6 Bi at 3.01 Å, and lies 0.5 Å off the site.", "In HSE06 some of the charge is in a band at a charge of 0, so that state is left out.", "These further numbers aren't settled. A state at a charge of 0 isn't counted, since some of the charge is in a band. If it is counted, then by HSE06's own states, at 0 and −1, (0/−1) lies 0.08 eV inside the valence band. The energy of so spread a hole depends on the cell. At its one k-point, the perfect crystal's highest filled level lies 0.22 eV below the valence-band top, and the hole gains up to 0.08 eV by exchange with itself.", "The remaining notes are on the crystal's structure and ground state.", "Learned potentials relaxed some other structures of this formula and put them higher, and DFT didn't calculate them, so one may still be lower."]}, "run_times": {"this_property": ["Our DFT code, r²SCAN single point, 2 runs (5 atoms): 3 s (64 k-points) and 5 s (338 k-points) on 4 vCPUs (AMD EPYC).", "Our DFT code, r²SCAN single point with band energies, 3 runs (5 atoms): from 3 s (169 k-points, bands at 3 k-points) to 6 s (169 k-points, bands at 88 k-points) on 4 vCPUs, summing to 14 s.", "Our DFT code, HSE06 single point with band energies (5 atoms, 100 k-points, bands at 3 k-points): 28 s on 16 vCPUs (AMD EPYC).", "Our DFT code, r²SCAN DFPT Γ-point phonons, permittivity and Born charges with their ground state (5 atoms, 338 k-points, further k-points of its own for the field's response): 2.3 min on 4 vCPUs (Intel Xeon 6975P-C).", "pydefect, finite-size charge corrections, 8 runs: 2 s each on 4 vCPUs, summing to 16 s.", "Its runs, timed or not, include those on the perfect crystal, and the semilocal search for the defect's structures."]}}